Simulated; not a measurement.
{"formula": "HfCo6Ga6", "space_group": "Immm", "property": "orbital make-up of the electronic states", "method": {"name": "r²SCAN, with Löwdin's projections of the states", "program": "our DFT code", "known_error": "In our tests on 61 crystals, our DFT code and VASP agreed within 0.05 eV on a centre and 1 point on a share nine times in ten, but another choice of orbitals often changes a share by 10 to 60% of itself, and typically moves a centre by 0.1 eV, or by 0.3 for an early metal's d and 0.7 for a metal's p."}, "notes": ["Our DFT code projects the states on free atoms' orbitals, made orthogonal by Löwdin's method, and our own script averages over energy, so counts and shares are approximate.", "A shell's centre is the mean energy of the middle 80% of its filled states, over all its element's atoms, and its marks are the means around their 10% and 90% points. Its count includes its share of the bonds, so a formally empty shell has one too.", "Energies are from the Fermi level, and states are counted down to −12 eV, or −17 for Hf 5d, Ga 4s and Ga 4p. A shell may have gaps between its marks, so its centre is a mean and needn't be a level. Weight in a distant band can pull a mark far out, and the centre too.", "Densities of states are of both spins, and are converged to about 5%, except beside narrow peaks and in dips. Those at the Fermi level are averaged over about 0.1 eV, so beside a steep edge they take in its tail.", "The rest of the states lies in shells that aren't named, such as most elements' outer s, or in no orbital, as between the atoms. Most metals' empty p shells aren't projected on, so their neighbours' counts and shares take in part of that weight.", "These states are calculated without spin–orbit coupling, which would split Hf 5d.", "The remaining notes are on the crystal's structure and ground state.", "r²SCAN puts the magnetic metals Cr, Fe and Co too low in energy beside many of their compounds, so one that has been made can seem unstable, most of all where that element is among its competing phases.", "r²SCAN can give a metal moments that are too large, or that the real one lacks, and can choose the wrong order."], "structure": {"cell": {"a": 4.929, "b": 8.295, "c": 8.437}, "sites": [["Hf", "2a", 0, 0, 0], ["Co", "4h", 0, 0.2617, 0.5], ["Co", "8k", 0.25, 0.25, 0.25], ["Ga", "4g", 0, 0.3405, 0], ["Ga", "4i", 0, 0, 0.344], ["Ga", "4j", 0.5, 0, 0.183]], "relaxed_in": "r²SCAN", "starting_structure": "a calculated one from the Alexandria database"}, "values": {"filled_shells": {"Hf 5d": {"electrons_per_atom": 3.2, "centre_eV": -2.93, "lower_mark_eV": -7.1, "upper_mark_eV": -0.6}, "Co 3d": {"electrons_per_atom": 7.8, "centre_eV": -2.83, "lower_mark_eV": -4.7, "upper_mark_eV": -1.0}, "Ga 4s": {"electrons_per_atom": 1.1, "centre_eV": -7.19, "lower_mark_eV": -10.6, "upper_mark_eV": -2.9}, "Ga 4p": {"electrons_per_atom": 2.4, "centre_eV": -4.16, "lower_mark_eV": -8.8, "upper_mark_eV": -1.0}}, "states_at_the_fermi_level_per_eV_per_atom": 0.25, "mean_states_per_eV_per_atom_in_ranges_from_the_fermi_level": {"−1.5 to 0 eV": 0.58, "−0.3 to 0 eV": 0.37, "0 to 0.3 eV": 0.64, "0 to 1.5 eV": 0.68}, "shares_at_the_fermi_level_percent": {"Co 3d": 70, "Ga 4p": 14, "Hf 5d": 10, "Ga 4s": 2, "the rest": 4}, "states_at_the_fermi_level_per_eV_per_atom_of_its_element": {"Hf 5d": 0.32, "Co 3d": 0.37, "Ga 4s": 0.011, "Ga 4p": 0.077}}, "ground_state": {"method": "r²SCAN", "program": "our DFT code", "energy_above_hull_meV_per_atom": 16, "magnetic_order": "antiferromagnetic"}, "notes_on_the_results": {"notes": ["Within 1.5 eV of the Fermi level the density of states, per eV and atom and averaged over about 0.1 eV, is highest (1.26) at +0.55 eV. It stays above half of that from +0.12 to +0.88 eV. Within 1.5 eV of the Fermi level it is lowest (0.24) at −0.05 eV."]}, "run_times": {"this_property": ["Our DFT code, r²SCAN single point with density of states (26 atoms, 175 k-points, 832-point k-mesh for the density of states, spin-polarised): 3.0 min on 16 vCPUs (AMD EPYC)."]}}